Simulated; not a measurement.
{"formula": "Li2Mg2RhPdZn2", "space_group": "P-4m2", "property": "Bader charges", "method": {"name": "r²SCAN, with Bader's analysis of the density", "program": "our DFT code", "known_error": "In our tests on over 100 crystals, our DFT code's and VASP's mean charges of an element differed by 0.01 e in the median, and by about 0.3 e at most, in perchlorates, where our DFT code's match a calculation with all the electrons."}, "notes": ["A Bader charge is not an oxidation state: in a salt it's usually smaller, and in an alloy it also counts how the atoms share the space.", "Our own script averages the atoms' charges, and gives any maximum of the density on a bond between two like atoms of a non-metal or metalloid to those atoms.", "Electrons between the atoms, as in an electride, count as an atom's unless the density has a maximum there."], "structure": {"cell": {"a": 4.343, "c": 6.232}, "sites": [["Li", "1a", 0, 0, 0], ["Li", "1c", 0.5, 0.5, 0.5], ["Mg", "2g", 0, 0.5, 0.2466], ["Rh", "1b", 0.5, 0.5, 0], ["Pd", "1d", 0, 0, 0.5], ["Zn", "2g", 0, 0.5, 0.7598]], "relaxed_in": "r²SCAN", "starting_structure": "a calculated one from the Open Quantum Materials Database"}, "values": {"mean_charges_e": {"Li": 0.84, "Mg": 1.5, "Rh": -2.13, "Pd": -1.86, "Zn": -0.34}, "mean_basin_volumes_Å3": {"Li": 3.4, "Mg": 6.4, "Rh": 30.3, "Pd": 29.7, "Zn": 18.9}}, "ground_state": {"method": "r²SCAN", "program": "our DFT code", "energy_above_hull_meV_per_atom": 6, "magnetic_order": "none"}, "run_times": {"this_property": ["Our DFT code, r²SCAN single point with Bader charges (8 atoms, 720 k-points): 57 s on 4 vCPUs (Intel Xeon)."]}}